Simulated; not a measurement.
{"material": "amorphous Fe₅₆B₂₂P₂₂", "nominal_atomic_percent": {"B": 22.0, "Fe": 56.0, "P": 22.0}, "how_its_cells_were_made": "The learned potential PET-OMat-S 1.0 cooled 4 melts of about 100 atoms (starting temperature 2000 to 2300 K) at 56 to 64 K/ps, with its pressure corrected to DFT's, to 45% of their starting temperature, and then to 300 K in a few ps. VASP, in r²SCAN at one k-point, with collinear spin from a ferromagnetic start, then relaxed each glass's atoms and volume at 0 K. So fast a quench leaves more disorder than a real glass has, and the composition may really crystallise or unmix.", "cell": "Number 4 of 4. One cell's values scatter about the glass's.", "atoms_in_the_cell": {"B": 22, "Fe": 56, "P": 22}, "structure": {"method": "A learned potential's quench, relaxed in r²SCAN by VASP.", "cubic_cell_side_angstrom": 10.165, "positions_angstrom": {"B": [[2.0, 0.37, 8.17], [0.58, 2.07, 1.77], [9.84, 8.91, 9.09], [7.84, 0.71, 2.65], [5.48, 2.71, 8.99], [1.45, 9.03, 8.82], [9.37, 9.52, 0.45], [3.19, 6.59, 3.35], [7.02, 3.5, 8.42], [9.4, 3.56, 0.88], [7.37, 3.31, 5.65], [1.8, 9.04, 7.13], [6.34, 3.83, 10.14], [6.96, 1.52, 1.4], [9.17, 5.37, 3.97], [9.25, 1.63, 9.01], [4.37, 7.73, 4.02], [9.66, 1.25, 2.96], [6.15, 2.53, 4.68], [0.23, 2.45, 10.09], [10.13, 6.3, 10.12], [4.75, 5.92, 3.79]], "Fe": [[0.08, 9.96, 4.51], [1.43, 2.64, 4.41], [6.3, 8.25, 7.37], [5.77, 4.63, 5.0], [10.04, 9.95, 7.31], [1.03, 0.1, 2.07], [3.59, 1.74, 8.47], [8.9, 7.47, 4.22], [0.69, 4.46, 9.84], [0.77, 2.4, 7.98], [1.24, 6.51, 4.08], [8.3, 1.78, 4.41], [3.51, 6.1, 5.46], [9.75, 6.01, 5.99], [6.01, 0.76, 8.09], [1.79, 5.16, 7.54], [3.03, 3.3, 6.42], [1.9, 6.12, 1.6], [7.31, 2.04, 9.7], [6.89, 6.2, 3.5], [4.31, 3.64, 0.13], [2.24, 2.25, 0.57], [6.87, 9.64, 0.87], [7.8, 4.78, 7.08], [7.52, 3.48, 1.56], [3.83, 6.9, 7.94], [2.46, 8.44, 5.25], [8.26, 4.84, 9.73], [0.88, 8.16, 0.5], [2.89, 10.0, 0.23], [3.09, 4.47, 3.6], [9.0, 1.29, 1.05], [8.18, 10.08, 9.04], [6.07, 7.46, 9.9], [6.35, 8.76, 3.34], [9.44, 5.69, 1.84], [5.39, 4.38, 2.4], [5.81, 1.29, 3.02], [0.65, 0.5, 9.72], [5.06, 7.14, 2.07], [9.48, 3.69, 5.41], [3.5, 7.65, 0.17], [3.82, 9.48, 7.4], [9.63, 3.36, 2.92], [4.29, 9.85, 4.47], [5.0, 1.15, 0.48], [8.23, 2.08, 7.25], [5.83, 5.11, 8.69], [0.42, 7.38, 8.05], [4.05, 2.25, 4.39], [2.11, 0.8, 6.14], [8.85, 9.06, 2.24], [5.68, 2.99, 6.88], [6.34, 0.59, 5.52], [8.62, 7.54, 10.04], [2.78, 8.47, 2.63]], "P": [[7.34, 6.65, 5.82], [4.62, 9.65, 2.09], [2.29, 0.4, 3.87], [2.62, 3.66, 8.87], [4.57, 4.91, 6.94], [10.13, 1.57, 5.92], [3.97, 2.6, 2.07], [0.54, 8.03, 2.73], [4.64, 7.99, 5.96], [7.66, 4.1, 3.73], [0.34, 8.14, 5.9], [4.36, 1.25, 6.4], [4.72, 5.75, 0.32], [9.82, 4.43, 7.78], [1.44, 3.9, 2.03], [7.8, 9.81, 6.92], [4.98, 9.29, 9.34], [8.03, 9.72, 4.38], [7.45, 6.63, 8.37], [1.54, 4.72, 5.38], [1.92, 6.38, 9.39], [7.42, 7.37, 1.71]]}}, "density": {"method": "The volume that VASP's r²SCAN gave after the learned potential's quench.", "known_error": "Against 31 measured amorphous metals it was 3% high on average, and its root-mean-square error in a change was 9%.", "g_per_cm3": 6.4}}